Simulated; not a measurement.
{"series": "A molecule breaks one of a surface atom's bonds (the etchant: CF₄; the proton's relay: none; the atom's end groups: F₃; the atom's bonds to the solid: 1; the earlier steps: 2 × HF; the kind of bond: one to the solid)", "what_changes": "the surface and its site", "about": "These values are gathered from the members' own records, and the series may have further members that aren't given here. A pair of members is compared in the methods that have both. The methods disagree on it if two put it in opposite orders, each by more than any stated margin, and it's otherwise too close to tell if one is within that margin. Signs are counted likewise. A percentage is null where the mean size is within the margin. Agreement between methods doesn't show that they're right.", "quantities": [{"quantity": "the barrier from the lowest earlier minimum on the surface to the saddle, in eV", "methods_and_checks": [{"for": ["amorphous SiO₂ with 4.1 F per nm²; site 1; (*O)SiF₃; bond to *O (a back bond)", "amorphous SiO₂ with 4.1 OH per nm²; site 1; (*O)SiF₃; bond to *O (a back bond)", "α-cristobalite SiO₂(101) with 4.9 F per nm²; site 1; (*O)SiF₃; bond to *O (a back bond)", "α-cristobalite SiO₂(101) with 4.9 single silanols per nm²; site 1; (*O)SiF₃; bond to *O (a back bond)", "β-Si₃N₄(0001) with 6.0 F and 6.0 NH per nm²; site 1; (*N)SiF₃; bond to *N (a back bond)"], "about": "Plane-wave PAW DFT on slabs in VASP 6.6.1, with no zero-point terms. A learned potential proposed the structures, r²SCAN+rVV10 converged them, and any other method is a single point on those. Where 17 saddles from the same search were set against experiments, mostly for small molecules on silicon and metals, r²SCAN+rVV10's energy from the gas was off by 0.38 eV on average (70% of their mean size), and too low in 16. Against seven measured activation energies of eliminations from silanes, halodisilanes and germanes in the gas, r²SCAN+rVV10 with zero-point terms was off by 0.18 eV on average (8%), and missed our mark on the changes between like reactions (0.28 eV off, or about 100% of their mean size). On those molecules ωB97M-V (7%) and CCSD(T) (5%) met our marks. The highest step of one atom's removal didn't predict the measured activation energies of eight whole etches of Si and SiO₂, and missed our mark. Three of those, all by halogens or their atoms, had a stage for which no path to a stable product was found, and the other five were off by 0.8 eV on average (about 80%). These checks, and any counts of repeated searches, are from calculations in our DFT code, another code. The quickest 26 of 28 steps that were searched afresh in both codes had the same sort of outcome, though in one a search found only a part of the path. Their r²SCAN+rVV10 barriers and other energies differed by a mean 0.018 eV (under 2%), and by at most 0.05 eV but for two reaction energies (0.13 and 0.28 eV), whose searches probably found different products. The other 2 weren't compared. RPBE has no dispersion term, so can put a state that dispersion binds, as it does a large adsorbed molecule, far too high. The methods' agreement is therefore also counted without it. A value “on a cluster” is a hybrid's on the slab, corrected to the named method on a cluster that is cut from it, and so isn't independent of that hybrid's."}, {"for": ["amorphous Si₃N₄ with 4.3 F and 4.3 NH per nm²; site 1; (*N)SiF₃; bond to *N (a back bond)"], "about": "Plane-wave PAW DFT on slabs in VASP 6.6.1, with no zero-point terms. A learned potential proposed the structures, r²SCAN+rVV10 converged them, and any other method is a single point on those. Where 17 saddles from the same search were set against experiments, mostly for small molecules on silicon and metals, r²SCAN+rVV10's energy from the gas was off by 0.38 eV on average (70% of their mean size), and too low in 16. Against seven measured activation energies of eliminations from silanes, halodisilanes and germanes in the gas, r²SCAN+rVV10 with zero-point terms was off by 0.18 eV on average (8%), and missed our mark on the changes between like reactions (0.28 eV off, or about 100% of their mean size). On those molecules ωB97M-V (7%) and CCSD(T) (5%) met our marks. The highest step of one atom's removal didn't predict the measured activation energies of eight whole etches of Si and SiO₂, and missed our mark. Three of those, all by halogens or their atoms, had a stage for which no path to a stable product was found, and the other five were off by 0.8 eV on average (about 80%). These checks, and any counts of repeated searches, are from calculations in our DFT code, another code. The quickest 26 of 28 steps that were searched afresh in both codes had the same sort of outcome, though in one a search found only a part of the path. Their r²SCAN+rVV10 barriers and other energies differed by a mean 0.018 eV (under 2%), and by at most 0.05 eV but for two reaction energies (0.13 and 0.28 eV), whose searches probably found different products. The other 2 weren't compared. RPBE has no dispersion term, so can put a state that dispersion binds, as it does a large adsorbed molecule, far too high. The methods' agreement is therefore also counted without it."}], "members": [{"member": "amorphous SiO₂ with 4.1 F per nm²; site 1; (*O)SiF₃; bond to *O (a back bond)", "note": "Its own record lists a doubt.", "r²SCAN+rVV10": 3.48, "CCSD(T) on a cluster": 3.88, "HSE06-D3(BJ)": 3.83, "rev-vdW-DF2": 3.46, "RPBE": 4.2, "ωB97M-V on a cluster": 3.69}, {"member": "amorphous SiO₂ with 4.1 OH per nm²; site 1; (*O)SiF₃; bond to *O (a back bond)", "note": "Its own record lists a doubt.", "r²SCAN+rVV10": 2.78, "CCSD(T) on a cluster": 3.05, "HSE06-D3(BJ)": 2.99, "rev-vdW-DF2": 2.67, "RPBE": 2.88, "ωB97M-V on a cluster": 2.88}, {"member": "amorphous Si₃N₄ with 4.3 F and 4.3 NH per nm²; site 1; (*N)SiF₃; bond to *N (a back bond)", "note": "Its own record lists a doubt.", "r²SCAN+rVV10": 3.52, "HSE06-D3(BJ)": 4.04, "rev-vdW-DF2": 3.37, "RPBE": 3.79}, {"member": "α-cristobalite SiO₂(101) with 4.9 F per nm²; site 1; (*O)SiF₃; bond to *O (a back bond)", "r²SCAN+rVV10": 3.44, "CCSD(T) on a cluster": 3.87, "HSE06-D3(BJ)": 3.82, "rev-vdW-DF2": 3.45, "RPBE": 4.11, "ωB97M-V on a cluster": 3.7}, {"member": "α-cristobalite SiO₂(101) with 4.9 single silanols per nm²; site 1; (*O)SiF₃; bond to *O (a back bond)", "r²SCAN+rVV10": 2.93, "HSE06-D3(BJ)": 3.3, "rev-vdW-DF2": 2.95, "RPBE": 3.66, "ωB97M-V on a cluster": 3.12}, {"member": "β-Si₃N₄(0001) with 6.0 F and 6.0 NH per nm²; site 1; (*N)SiF₃; bond to *N (a back bond)", "note": "Its own record lists a doubt.", "r²SCAN+rVV10": 3.84, "HSE06-D3(BJ)": 4.35, "rev-vdW-DF2": 3.66, "RPBE": 4.06}], "agreement": {"margin": 0.03, "all methods but CCSD(T) on a cluster and RPBE and ωB97M-V on a cluster": {"on_each_member's_sign": {"agree": 6, "disagree": 0}, "on_each_pair's_order": {"agree": 12, "disagree": 2, "too_close_to_tell": 1}}, "all methods": {"on_each_member's_sign": {"agree": 6, "disagree": 0}, "on_each_pair's_order": {"agree": 10, "disagree": 4, "too_close_to_tell": 1}}, "HSE06-D3(BJ) against r²SCAN+rVV10": {"on_each_member's_sign": {"agree": 6, "disagree": 0}, "on_each_pair's_order": {"agree": 14, "disagree": 0, "too_close_to_tell": 1}, "mean_difference": 0.39, "mean_absolute_difference_as_percent_of_the_mean_size": 11.7, "mean_absolute_difference_in_changes_between_members_as_percent_of_their_mean_size": 28.7}, "rev-vdW-DF2 against r²SCAN+rVV10": {"on_each_member's_sign": {"agree": 6, "disagree": 0}, "on_each_pair's_order": {"agree": 12, "disagree": 2, "too_close_to_tell": 1}, "mean_difference": -0.0717, "mean_absolute_difference_as_percent_of_the_mean_size": 2.5, "mean_absolute_difference_in_changes_between_members_as_percent_of_their_mean_size": 22.1}, "RPBE against r²SCAN+rVV10": {"on_each_member's_sign": {"agree": 6, "disagree": 0}, "on_each_pair's_order": {"agree": 11, "disagree": 4}, "mean_difference": 0.452, "mean_absolute_difference_as_percent_of_the_mean_size": 13.6, "mean_absolute_difference_in_changes_between_members_as_percent_of_their_mean_size": 71.0}, "ωB97M-V on a cluster against r²SCAN+rVV10": {"on_each_member's_sign": {"agree": 4, "disagree": 0}, "on_each_pair's_order": {"agree": 5, "disagree": 0, "too_close_to_tell": 1}, "mean_difference": 0.19, "mean_absolute_difference_as_percent_of_the_mean_size": 6.0, "mean_absolute_difference_in_changes_between_members_as_percent_of_their_mean_size": 19.2}, "CCSD(T) on a cluster against r²SCAN+rVV10": {"on_each_member's_sign": {"agree": 3, "disagree": 0}, "on_each_pair's_order": {"agree": 2, "disagree": 0, "too_close_to_tell": 1}, "mean_difference": 0.367, "mean_absolute_difference_as_percent_of_the_mean_size": 11.3, "mean_absolute_difference_in_changes_between_members_as_percent_of_their_mean_size": 22.9}}}, {"quantity": "the largest rise on the whole way from the reactants to the products, any desorption included, in eV", "methods_and_checks": [{"for": ["amorphous SiO₂ with 4.1 F per nm²; site 1; (*O)SiF₃; bond to *O (a back bond)", "amorphous SiO₂ with 4.1 OH per nm²; site 1; (*O)SiF₃; bond to *O (a back bond)", "α-cristobalite SiO₂(101) with 4.9 F per nm²; site 1; (*O)SiF₃; bond to *O (a back bond)", "α-cristobalite SiO₂(101) with 4.9 single silanols per nm²; site 1; (*O)SiF₃; bond to *O (a back bond)", "β-Si₃N₄(0001) with 6.0 F and 6.0 NH per nm²; site 1; (*N)SiF₃; bond to *N (a back bond)"], "about": "Plane-wave PAW DFT on slabs in VASP 6.6.1, with no zero-point terms. A learned potential proposed the structures, r²SCAN+rVV10 converged them, and any other method is a single point on those. Where 17 saddles from the same search were set against experiments, mostly for small molecules on silicon and metals, r²SCAN+rVV10's energy from the gas was off by 0.38 eV on average (70% of their mean size), and too low in 16. Against seven measured activation energies of eliminations from silanes, halodisilanes and germanes in the gas, r²SCAN+rVV10 with zero-point terms was off by 0.18 eV on average (8%), and missed our mark on the changes between like reactions (0.28 eV off, or about 100% of their mean size). On those molecules ωB97M-V (7%) and CCSD(T) (5%) met our marks. The highest step of one atom's removal didn't predict the measured activation energies of eight whole etches of Si and SiO₂, and missed our mark. Three of those, all by halogens or their atoms, had a stage for which no path to a stable product was found, and the other five were off by 0.8 eV on average (about 80%). These checks, and any counts of repeated searches, are from calculations in our DFT code, another code. The quickest 26 of 28 steps that were searched afresh in both codes had the same sort of outcome, though in one a search found only a part of the path. Their r²SCAN+rVV10 barriers and other energies differed by a mean 0.018 eV (under 2%), and by at most 0.05 eV but for two reaction energies (0.13 and 0.28 eV), whose searches probably found different products. The other 2 weren't compared. RPBE has no dispersion term, so can put a state that dispersion binds, as it does a large adsorbed molecule, far too high. The methods' agreement is therefore also counted without it. A value “on a cluster” is a hybrid's on the slab, corrected to the named method on a cluster that is cut from it, and so isn't independent of that hybrid's."}, {"for": ["amorphous Si₃N₄ with 4.3 F and 4.3 NH per nm²; site 1; (*N)SiF₃; bond to *N (a back bond)"], "about": "Plane-wave PAW DFT on slabs in VASP 6.6.1, with no zero-point terms. A learned potential proposed the structures, r²SCAN+rVV10 converged them, and any other method is a single point on those. Where 17 saddles from the same search were set against experiments, mostly for small molecules on silicon and metals, r²SCAN+rVV10's energy from the gas was off by 0.38 eV on average (70% of their mean size), and too low in 16. Against seven measured activation energies of eliminations from silanes, halodisilanes and germanes in the gas, r²SCAN+rVV10 with zero-point terms was off by 0.18 eV on average (8%), and missed our mark on the changes between like reactions (0.28 eV off, or about 100% of their mean size). On those molecules ωB97M-V (7%) and CCSD(T) (5%) met our marks. The highest step of one atom's removal didn't predict the measured activation energies of eight whole etches of Si and SiO₂, and missed our mark. Three of those, all by halogens or their atoms, had a stage for which no path to a stable product was found, and the other five were off by 0.8 eV on average (about 80%). These checks, and any counts of repeated searches, are from calculations in our DFT code, another code. The quickest 26 of 28 steps that were searched afresh in both codes had the same sort of outcome, though in one a search found only a part of the path. Their r²SCAN+rVV10 barriers and other energies differed by a mean 0.018 eV (under 2%), and by at most 0.05 eV but for two reaction energies (0.13 and 0.28 eV), whose searches probably found different products. The other 2 weren't compared. RPBE has no dispersion term, so can put a state that dispersion binds, as it does a large adsorbed molecule, far too high. The methods' agreement is therefore also counted without it."}], "members": [{"member": "amorphous SiO₂ with 4.1 F per nm²; site 1; (*O)SiF₃; bond to *O (a back bond)", "note": "Its own record lists a doubt.", "r²SCAN+rVV10": 3.48, "CCSD(T) on a cluster": 3.88, "HSE06-D3(BJ)": 3.83, "rev-vdW-DF2": 3.46, "RPBE": 4.46, "ωB97M-V on a cluster": 3.69}, {"member": "amorphous SiO₂ with 4.1 OH per nm²; site 1; (*O)SiF₃; bond to *O (a back bond)", "note": "Its own record lists a doubt.", "r²SCAN+rVV10": 2.78, "CCSD(T) on a cluster": 3.05, "HSE06-D3(BJ)": 2.99, "rev-vdW-DF2": 2.67, "RPBE": 3.15, "ωB97M-V on a cluster": 2.88}, {"member": "amorphous Si₃N₄ with 4.3 F and 4.3 NH per nm²; site 1; (*N)SiF₃; bond to *N (a back bond)", "note": "Its own record lists a doubt.", "r²SCAN+rVV10": 3.52, "HSE06-D3(BJ)": 4.04, "rev-vdW-DF2": 3.37, "RPBE": 3.91}, {"member": "α-cristobalite SiO₂(101) with 4.9 F per nm²; site 1; (*O)SiF₃; bond to *O (a back bond)", "r²SCAN+rVV10": 3.44, "CCSD(T) on a cluster": 3.87, "HSE06-D3(BJ)": 3.82, "rev-vdW-DF2": 3.45, "RPBE": 4.43, "ωB97M-V on a cluster": 3.7}, {"member": "α-cristobalite SiO₂(101) with 4.9 single silanols per nm²; site 1; (*O)SiF₃; bond to *O (a back bond)", "r²SCAN+rVV10": 2.93, "HSE06-D3(BJ)": 3.3, "rev-vdW-DF2": 2.95, "RPBE": 3.92, "ωB97M-V on a cluster": 3.12}, {"member": "β-Si₃N₄(0001) with 6.0 F and 6.0 NH per nm²; site 1; (*N)SiF₃; bond to *N (a back bond)", "note": "Its own record lists a doubt.", "r²SCAN+rVV10": 3.84, "HSE06-D3(BJ)": 4.35, "rev-vdW-DF2": 3.66, "RPBE": 4.24}], "agreement": {"margin": 0.03, "all methods but CCSD(T) on a cluster and RPBE and ωB97M-V on a cluster": {"on_each_member's_sign": {"agree": 6, "disagree": 0}, "on_each_pair's_order": {"agree": 12, "disagree": 2, "too_close_to_tell": 1}}, "all methods": {"on_each_member's_sign": {"agree": 6, "disagree": 0}, "on_each_pair's_order": {"agree": 9, "disagree": 4, "too_close_to_tell": 2}}, "HSE06-D3(BJ) against r²SCAN+rVV10": {"on_each_member's_sign": {"agree": 6, "disagree": 0}, "on_each_pair's_order": {"agree": 14, "disagree": 0, "too_close_to_tell": 1}, "mean_difference": 0.39, "mean_absolute_difference_as_percent_of_the_mean_size": 11.7, "mean_absolute_difference_in_changes_between_members_as_percent_of_their_mean_size": 28.7}, "rev-vdW-DF2 against r²SCAN+rVV10": {"on_each_member's_sign": {"agree": 6, "disagree": 0}, "on_each_pair's_order": {"agree": 12, "disagree": 2, "too_close_to_tell": 1}, "mean_difference": -0.0717, "mean_absolute_difference_as_percent_of_the_mean_size": 2.5, "mean_absolute_difference_in_changes_between_members_as_percent_of_their_mean_size": 22.1}, "RPBE against r²SCAN+rVV10": {"on_each_member's_sign": {"agree": 6, "disagree": 0}, "on_each_pair's_order": {"agree": 9, "disagree": 4, "too_close_to_tell": 2}, "mean_difference": 0.687, "mean_absolute_difference_as_percent_of_the_mean_size": 20.6, "mean_absolute_difference_in_changes_between_members_as_percent_of_their_mean_size": 77.1}, "ωB97M-V on a cluster against r²SCAN+rVV10": {"on_each_member's_sign": {"agree": 4, "disagree": 0}, "on_each_pair's_order": {"agree": 5, "disagree": 0, "too_close_to_tell": 1}, "mean_difference": 0.19, "mean_absolute_difference_as_percent_of_the_mean_size": 6.0, "mean_absolute_difference_in_changes_between_members_as_percent_of_their_mean_size": 19.2}, "CCSD(T) on a cluster against r²SCAN+rVV10": {"on_each_member's_sign": {"agree": 3, "disagree": 0}, "on_each_pair's_order": {"agree": 2, "disagree": 0, "too_close_to_tell": 1}, "mean_difference": 0.367, "mean_absolute_difference_as_percent_of_the_mean_size": 11.3, "mean_absolute_difference_in_changes_between_members_as_percent_of_their_mean_size": 22.9}}}, {"quantity": "the saddle's energy from the gas, in eV", "methods_and_checks": [{"for": ["amorphous SiO₂ with 4.1 F per nm²; site 1; (*O)SiF₃; bond to *O (a back bond)", "amorphous SiO₂ with 4.1 OH per nm²; site 1; (*O)SiF₃; bond to *O (a back bond)", "α-cristobalite SiO₂(101) with 4.9 F per nm²; site 1; (*O)SiF₃; bond to *O (a back bond)", "α-cristobalite SiO₂(101) with 4.9 single silanols per nm²; site 1; (*O)SiF₃; bond to *O (a back bond)", "β-Si₃N₄(0001) with 6.0 F and 6.0 NH per nm²; site 1; (*N)SiF₃; bond to *N (a back bond)"], "about": "Plane-wave PAW DFT on slabs in VASP 6.6.1, with no zero-point terms. A learned potential proposed the structures, r²SCAN+rVV10 converged them, and any other method is a single point on those. Where 17 saddles from the same search were set against experiments, mostly for small molecules on silicon and metals, r²SCAN+rVV10's energy from the gas was off by 0.38 eV on average (70% of their mean size), and too low in 16. Against seven measured activation energies of eliminations from silanes, halodisilanes and germanes in the gas, r²SCAN+rVV10 with zero-point terms was off by 0.18 eV on average (8%), and missed our mark on the changes between like reactions (0.28 eV off, or about 100% of their mean size). On those molecules ωB97M-V (7%) and CCSD(T) (5%) met our marks. The highest step of one atom's removal didn't predict the measured activation energies of eight whole etches of Si and SiO₂, and missed our mark. Three of those, all by halogens or their atoms, had a stage for which no path to a stable product was found, and the other five were off by 0.8 eV on average (about 80%). These checks, and any counts of repeated searches, are from calculations in our DFT code, another code. The quickest 26 of 28 steps that were searched afresh in both codes had the same sort of outcome, though in one a search found only a part of the path. Their r²SCAN+rVV10 barriers and other energies differed by a mean 0.018 eV (under 2%), and by at most 0.05 eV but for two reaction energies (0.13 and 0.28 eV), whose searches probably found different products. The other 2 weren't compared. RPBE has no dispersion term, so can put a state that dispersion binds, as it does a large adsorbed molecule, far too high. The methods' agreement is therefore also counted without it. A value “on a cluster” is a hybrid's on the slab, corrected to the named method on a cluster that is cut from it, and so isn't independent of that hybrid's."}, {"for": ["amorphous Si₃N₄ with 4.3 F and 4.3 NH per nm²; site 1; (*N)SiF₃; bond to *N (a back bond)"], "about": "Plane-wave PAW DFT on slabs in VASP 6.6.1, with no zero-point terms. A learned potential proposed the structures, r²SCAN+rVV10 converged them, and any other method is a single point on those. Where 17 saddles from the same search were set against experiments, mostly for small molecules on silicon and metals, r²SCAN+rVV10's energy from the gas was off by 0.38 eV on average (70% of their mean size), and too low in 16. Against seven measured activation energies of eliminations from silanes, halodisilanes and germanes in the gas, r²SCAN+rVV10 with zero-point terms was off by 0.18 eV on average (8%), and missed our mark on the changes between like reactions (0.28 eV off, or about 100% of their mean size). On those molecules ωB97M-V (7%) and CCSD(T) (5%) met our marks. The highest step of one atom's removal didn't predict the measured activation energies of eight whole etches of Si and SiO₂, and missed our mark. Three of those, all by halogens or their atoms, had a stage for which no path to a stable product was found, and the other five were off by 0.8 eV on average (about 80%). These checks, and any counts of repeated searches, are from calculations in our DFT code, another code. The quickest 26 of 28 steps that were searched afresh in both codes had the same sort of outcome, though in one a search found only a part of the path. Their r²SCAN+rVV10 barriers and other energies differed by a mean 0.018 eV (under 2%), and by at most 0.05 eV but for two reaction energies (0.13 and 0.28 eV), whose searches probably found different products. The other 2 weren't compared. RPBE has no dispersion term, so can put a state that dispersion binds, as it does a large adsorbed molecule, far too high. The methods' agreement is therefore also counted without it."}], "members": [{"member": "amorphous SiO₂ with 4.1 F per nm²; site 1; (*O)SiF₃; bond to *O (a back bond)", "note": "Its own record lists a doubt.", "r²SCAN+rVV10": 3.23, "CCSD(T) on a cluster": 3.76, "HSE06-D3(BJ)": 3.72, "rev-vdW-DF2": 3.32, "RPBE": 4.46, "ωB97M-V on a cluster": 3.58}, {"member": "amorphous SiO₂ with 4.1 OH per nm²; site 1; (*O)SiF₃; bond to *O (a back bond)", "note": "Its own record lists a doubt.", "r²SCAN+rVV10": 2.47, "CCSD(T) on a cluster": 2.87, "HSE06-D3(BJ)": 2.82, "rev-vdW-DF2": 2.46, "RPBE": 3.15, "ωB97M-V on a cluster": 2.68}, {"member": "amorphous Si₃N₄ with 4.3 F and 4.3 NH per nm²; site 1; (*N)SiF₃; bond to *N (a back bond)", "note": "Its own record lists a doubt.", "r²SCAN+rVV10": 3.16, "HSE06-D3(BJ)": 3.78, "rev-vdW-DF2": 3.06, "RPBE": 3.91}, {"member": "α-cristobalite SiO₂(101) with 4.9 F per nm²; site 1; (*O)SiF₃; bond to *O (a back bond)", "r²SCAN+rVV10": 3.2, "CCSD(T) on a cluster": 3.77, "HSE06-D3(BJ)": 3.73, "rev-vdW-DF2": 3.32, "RPBE": 4.43, "ωB97M-V on a cluster": 3.6}, {"member": "α-cristobalite SiO₂(101) with 4.9 single silanols per nm²; site 1; (*O)SiF₃; bond to *O (a back bond)", "r²SCAN+rVV10": 2.68, "HSE06-D3(BJ)": 3.16, "rev-vdW-DF2": 2.8, "RPBE": 3.92, "ωB97M-V on a cluster": 2.94}, {"member": "β-Si₃N₄(0001) with 6.0 F and 6.0 NH per nm²; site 1; (*N)SiF₃; bond to *N (a back bond)", "note": "Its own record lists a doubt.", "r²SCAN+rVV10": 3.52, "HSE06-D3(BJ)": 4.16, "rev-vdW-DF2": 3.43, "RPBE": 4.24}], "agreement": {"margin": 0.03, "all methods but CCSD(T) on a cluster and RPBE and ωB97M-V on a cluster": {"on_each_member's_sign": {"agree": 6, "disagree": 0}, "on_each_pair's_order": {"agree": 12, "disagree": 2, "too_close_to_tell": 1}}, "all methods": {"on_each_member's_sign": {"agree": 6, "disagree": 0}, "on_each_pair's_order": {"agree": 9, "disagree": 4, "too_close_to_tell": 2}}, "HSE06-D3(BJ) against r²SCAN+rVV10": {"on_each_member's_sign": {"agree": 6, "disagree": 0}, "on_each_pair's_order": {"agree": 12, "disagree": 2, "too_close_to_tell": 1}, "mean_difference": 0.518, "mean_absolute_difference_as_percent_of_the_mean_size": 17.0, "mean_absolute_difference_in_changes_between_members_as_percent_of_their_mean_size": 27.5}, "rev-vdW-DF2 against r²SCAN+rVV10": {"on_each_member's_sign": {"agree": 6, "disagree": 0}, "on_each_pair's_order": {"agree": 14, "disagree": 0, "too_close_to_tell": 1}, "mean_difference": 0.0217, "mean_absolute_difference_as_percent_of_the_mean_size": 2.9, "mean_absolute_difference_in_changes_between_members_as_percent_of_their_mean_size": 26.4}, "RPBE against r²SCAN+rVV10": {"on_each_member's_sign": {"agree": 6, "disagree": 0}, "on_each_pair's_order": {"agree": 11, "disagree": 2, "too_close_to_tell": 2}, "mean_difference": 0.975, "mean_absolute_difference_as_percent_of_the_mean_size": 32.0, "mean_absolute_difference_in_changes_between_members_as_percent_of_their_mean_size": 69.3}, "ωB97M-V on a cluster against r²SCAN+rVV10": {"on_each_member's_sign": {"agree": 4, "disagree": 0}, "on_each_pair's_order": {"agree": 5, "disagree": 0, "too_close_to_tell": 1}, "mean_difference": 0.305, "mean_absolute_difference_as_percent_of_the_mean_size": 10.5, "mean_absolute_difference_in_changes_between_members_as_percent_of_their_mean_size": 23.6}, "CCSD(T) on a cluster against r²SCAN+rVV10": {"on_each_member's_sign": {"agree": 3, "disagree": 0}, "on_each_pair's_order": {"agree": 2, "disagree": 0, "too_close_to_tell": 1}, "mean_difference": 0.5, "mean_absolute_difference_as_percent_of_the_mean_size": 16.9, "mean_absolute_difference_in_changes_between_members_as_percent_of_their_mean_size": 22.4}}}, {"quantity": "the adsorption energy, in eV", "methods_and_checks": [{"for": ["amorphous SiO₂ with 4.1 F per nm²; site 1; (*O)SiF₃; bond to *O (a back bond)", "amorphous SiO₂ with 4.1 OH per nm²; site 1; (*O)SiF₃; bond to *O (a back bond)", "α-cristobalite SiO₂(101) with 4.9 F per nm²; site 1; (*O)SiF₃; bond to *O (a back bond)", "α-cristobalite SiO₂(101) with 4.9 single silanols per nm²; site 1; (*O)SiF₃; bond to *O (a back bond)", "β-Si₃N₄(0001) with 6.0 F and 6.0 NH per nm²; site 1; (*N)SiF₃; bond to *N (a back bond)"], "about": "Plane-wave PAW DFT on slabs in VASP 6.6.1, with no zero-point terms. A learned potential proposed the structures, r²SCAN+rVV10 converged them, and any other method is a single point on those. Where 17 saddles from the same search were set against experiments, mostly for small molecules on silicon and metals, r²SCAN+rVV10's energy from the gas was off by 0.38 eV on average (70% of their mean size), and too low in 16. Against seven measured activation energies of eliminations from silanes, halodisilanes and germanes in the gas, r²SCAN+rVV10 with zero-point terms was off by 0.18 eV on average (8%), and missed our mark on the changes between like reactions (0.28 eV off, or about 100% of their mean size). On those molecules ωB97M-V (7%) and CCSD(T) (5%) met our marks. The highest step of one atom's removal didn't predict the measured activation energies of eight whole etches of Si and SiO₂, and missed our mark. Three of those, all by halogens or their atoms, had a stage for which no path to a stable product was found, and the other five were off by 0.8 eV on average (about 80%). These checks, and any counts of repeated searches, are from calculations in our DFT code, another code. The quickest 26 of 28 steps that were searched afresh in both codes had the same sort of outcome, though in one a search found only a part of the path. Their r²SCAN+rVV10 barriers and other energies differed by a mean 0.018 eV (under 2%), and by at most 0.05 eV but for two reaction energies (0.13 and 0.28 eV), whose searches probably found different products. The other 2 weren't compared. RPBE has no dispersion term, so can put a state that dispersion binds, as it does a large adsorbed molecule, far too high. The methods' agreement is therefore also counted without it. A value “on a cluster” is a hybrid's on the slab, corrected to the named method on a cluster that is cut from it, and so isn't independent of that hybrid's."}, {"for": ["amorphous Si₃N₄ with 4.3 F and 4.3 NH per nm²; site 1; (*N)SiF₃; bond to *N (a back bond)"], "about": "Plane-wave PAW DFT on slabs in VASP 6.6.1, with no zero-point terms. A learned potential proposed the structures, r²SCAN+rVV10 converged them, and any other method is a single point on those. Where 17 saddles from the same search were set against experiments, mostly for small molecules on silicon and metals, r²SCAN+rVV10's energy from the gas was off by 0.38 eV on average (70% of their mean size), and too low in 16. Against seven measured activation energies of eliminations from silanes, halodisilanes and germanes in the gas, r²SCAN+rVV10 with zero-point terms was off by 0.18 eV on average (8%), and missed our mark on the changes between like reactions (0.28 eV off, or about 100% of their mean size). On those molecules ωB97M-V (7%) and CCSD(T) (5%) met our marks. The highest step of one atom's removal didn't predict the measured activation energies of eight whole etches of Si and SiO₂, and missed our mark. Three of those, all by halogens or their atoms, had a stage for which no path to a stable product was found, and the other five were off by 0.8 eV on average (about 80%). These checks, and any counts of repeated searches, are from calculations in our DFT code, another code. The quickest 26 of 28 steps that were searched afresh in both codes had the same sort of outcome, though in one a search found only a part of the path. Their r²SCAN+rVV10 barriers and other energies differed by a mean 0.018 eV (under 2%), and by at most 0.05 eV but for two reaction energies (0.13 and 0.28 eV), whose searches probably found different products. The other 2 weren't compared. RPBE has no dispersion term, so can put a state that dispersion binds, as it does a large adsorbed molecule, far too high. The methods' agreement is therefore also counted without it."}], "members": [{"member": "amorphous SiO₂ with 4.1 F per nm²; site 1; (*O)SiF₃; bond to *O (a back bond)", "note": "Its own record lists a doubt.", "r²SCAN+rVV10": -0.25, "CCSD(T) on a cluster": -0.11, "HSE06-D3(BJ)": -0.11, "rev-vdW-DF2": -0.14, "RPBE": 0.26, "ωB97M-V on a cluster": -0.11}, {"member": "amorphous SiO₂ with 4.1 OH per nm²; site 1; (*O)SiF₃; bond to *O (a back bond)", "note": "Its own record lists a doubt.", "r²SCAN+rVV10": -0.31, "CCSD(T) on a cluster": -0.19, "HSE06-D3(BJ)": -0.17, "rev-vdW-DF2": -0.2, "RPBE": 0.26, "ωB97M-V on a cluster": -0.2}, {"member": "amorphous Si₃N₄ with 4.3 F and 4.3 NH per nm²; site 1; (*N)SiF₃; bond to *N (a back bond)", "note": "Its own record lists a doubt.", "r²SCAN+rVV10": -0.36, "HSE06-D3(BJ)": -0.26, "rev-vdW-DF2": -0.31, "RPBE": 0.11}, {"member": "α-cristobalite SiO₂(101) with 4.9 F per nm²; site 1; (*O)SiF₃; bond to *O (a back bond)", "r²SCAN+rVV10": -0.24, "CCSD(T) on a cluster": -0.1, "HSE06-D3(BJ)": -0.09, "rev-vdW-DF2": -0.13, "RPBE": 0.32, "ωB97M-V on a cluster": -0.11}, {"member": "α-cristobalite SiO₂(101) with 4.9 single silanols per nm²; site 1; (*O)SiF₃; bond to *O (a back bond)", "r²SCAN+rVV10": -0.25, "HSE06-D3(BJ)": -0.15, "rev-vdW-DF2": -0.15, "RPBE": 0.25, "ωB97M-V on a cluster": -0.18}, {"member": "β-Si₃N₄(0001) with 6.0 F and 6.0 NH per nm²; site 1; (*N)SiF₃; bond to *N (a back bond)", "note": "Its own record lists a doubt.", "r²SCAN+rVV10": -0.32, "HSE06-D3(BJ)": -0.19, "rev-vdW-DF2": -0.23, "RPBE": 0.18, "ωB97M-V on a cluster": -0.2}], "agreement": {"margin": 0.03, "all methods but CCSD(T) on a cluster and RPBE and ωB97M-V on a cluster": {"on_each_member's_sign": {"agree": 6, "disagree": 0}, "on_each_pair's_order": {"agree": 10, "disagree": 0, "too_close_to_tell": 5}}, "all methods": {"on_each_member's_sign": {"agree": 0, "disagree": 6}, "on_each_pair's_order": {"agree": 8, "disagree": 0, "too_close_to_tell": 7}}, "HSE06-D3(BJ) against r²SCAN+rVV10": {"on_each_member's_sign": {"agree": 6, "disagree": 0}, "on_each_pair's_order": {"agree": 10, "disagree": 0, "too_close_to_tell": 5}, "mean_difference": 0.127, "mean_absolute_difference_as_percent_of_the_mean_size": 43.9, "mean_absolute_difference_in_changes_between_members_as_percent_of_their_mean_size": 43.7}, "rev-vdW-DF2 against r²SCAN+rVV10": {"on_each_member's_sign": {"agree": 6, "disagree": 0}, "on_each_pair's_order": {"agree": 11, "disagree": 0, "too_close_to_tell": 4}, "mean_difference": 0.095, "mean_absolute_difference_as_percent_of_the_mean_size": 32.9, "mean_absolute_difference_in_changes_between_members_as_percent_of_their_mean_size": 42.5}, "RPBE against r²SCAN+rVV10": {"on_each_member's_sign": {"agree": 0, "disagree": 6}, "on_each_pair's_order": {"agree": 9, "disagree": 0, "too_close_to_tell": 6}, "mean_difference": 0.518, "mean_absolute_difference_as_percent_of_the_mean_size": 179.8, "mean_absolute_difference_in_changes_between_members_as_percent_of_their_mean_size": 79.3}, "ωB97M-V on a cluster against r²SCAN+rVV10": {"on_each_member's_sign": {"agree": 5, "disagree": 0}, "on_each_pair's_order": {"agree": 4, "disagree": 0, "too_close_to_tell": 6}, "mean_difference": 0.114, "mean_absolute_difference_as_percent_of_the_mean_size": 41.6, "mean_absolute_difference_in_changes_between_members_as_percent_of_their_mean_size": 72.7}, "CCSD(T) on a cluster against r²SCAN+rVV10": {"on_each_member's_sign": {"agree": 3, "disagree": 0}, "on_each_pair's_order": {"agree": 2, "disagree": 0, "too_close_to_tell": 1}, "mean_difference": 0.133, "mean_absolute_difference_as_percent_of_the_mean_size": 50.0, "mean_absolute_difference_in_changes_between_members_as_percent_of_their_mean_size": 28.6}}}, {"quantity": "the reaction energy, in eV", "methods_and_checks": [{"for": ["amorphous SiO₂ with 4.1 F per nm²; site 1; (*O)SiF₃; bond to *O (a back bond)", "amorphous SiO₂ with 4.1 OH per nm²; site 1; (*O)SiF₃; bond to *O (a back bond)", "α-cristobalite SiO₂(101) with 4.9 F per nm²; site 1; (*O)SiF₃; bond to *O (a back bond)", "α-cristobalite SiO₂(101) with 4.9 single silanols per nm²; site 1; (*O)SiF₃; bond to *O (a back bond)", "β-Si₃N₄(0001) with 6.0 F and 6.0 NH per nm²; site 1; (*N)SiF₃; bond to *N (a back bond)"], "about": "Plane-wave PAW DFT on slabs in VASP 6.6.1, with no zero-point terms. A learned potential proposed the structures, r²SCAN+rVV10 converged them, and any other method is a single point on those. Where 17 saddles from the same search were set against experiments, mostly for small molecules on silicon and metals, r²SCAN+rVV10's energy from the gas was off by 0.38 eV on average (70% of their mean size), and too low in 16. Against seven measured activation energies of eliminations from silanes, halodisilanes and germanes in the gas, r²SCAN+rVV10 with zero-point terms was off by 0.18 eV on average (8%), and missed our mark on the changes between like reactions (0.28 eV off, or about 100% of their mean size). On those molecules ωB97M-V (7%) and CCSD(T) (5%) met our marks. The highest step of one atom's removal didn't predict the measured activation energies of eight whole etches of Si and SiO₂, and missed our mark. Three of those, all by halogens or their atoms, had a stage for which no path to a stable product was found, and the other five were off by 0.8 eV on average (about 80%). These checks, and any counts of repeated searches, are from calculations in our DFT code, another code. The quickest 26 of 28 steps that were searched afresh in both codes had the same sort of outcome, though in one a search found only a part of the path. Their r²SCAN+rVV10 barriers and other energies differed by a mean 0.018 eV (under 2%), and by at most 0.05 eV but for two reaction energies (0.13 and 0.28 eV), whose searches probably found different products. The other 2 weren't compared. RPBE has no dispersion term, so can put a state that dispersion binds, as it does a large adsorbed molecule, far too high. The methods' agreement is therefore also counted without it. A value “on a cluster” is a hybrid's on the slab, corrected to the named method on a cluster that is cut from it, and so isn't independent of that hybrid's."}, {"for": ["amorphous Si₃N₄ with 4.3 F and 4.3 NH per nm²; site 1; (*N)SiF₃; bond to *N (a back bond)"], "about": "Plane-wave PAW DFT on slabs in VASP 6.6.1, with no zero-point terms. A learned potential proposed the structures, r²SCAN+rVV10 converged them, and any other method is a single point on those. Where 17 saddles from the same search were set against experiments, mostly for small molecules on silicon and metals, r²SCAN+rVV10's energy from the gas was off by 0.38 eV on average (70% of their mean size), and too low in 16. Against seven measured activation energies of eliminations from silanes, halodisilanes and germanes in the gas, r²SCAN+rVV10 with zero-point terms was off by 0.18 eV on average (8%), and missed our mark on the changes between like reactions (0.28 eV off, or about 100% of their mean size). On those molecules ωB97M-V (7%) and CCSD(T) (5%) met our marks. The highest step of one atom's removal didn't predict the measured activation energies of eight whole etches of Si and SiO₂, and missed our mark. Three of those, all by halogens or their atoms, had a stage for which no path to a stable product was found, and the other five were off by 0.8 eV on average (about 80%). These checks, and any counts of repeated searches, are from calculations in our DFT code, another code. The quickest 26 of 28 steps that were searched afresh in both codes had the same sort of outcome, though in one a search found only a part of the path. Their r²SCAN+rVV10 barriers and other energies differed by a mean 0.018 eV (under 2%), and by at most 0.05 eV but for two reaction energies (0.13 and 0.28 eV), whose searches probably found different products. The other 2 weren't compared. RPBE has no dispersion term, so can put a state that dispersion binds, as it does a large adsorbed molecule, far too high. The methods' agreement is therefore also counted without it."}], "members": [{"member": "amorphous SiO₂ with 4.1 F per nm²; site 1; (*O)SiF₃; bond to *O (a back bond)", "note": "Its own record lists a doubt.", "r²SCAN+rVV10": -0.08, "CCSD(T) on a cluster": 0.02, "HSE06-D3(BJ)": 0.08, "rev-vdW-DF2": -0.12, "RPBE": -0.14, "ωB97M-V on a cluster": 0.04}, {"member": "amorphous SiO₂ with 4.1 OH per nm²; site 1; (*O)SiF₃; bond to *O (a back bond)", "note": "Its own record lists a doubt. It's to the lowest product found. The path's own is +0.13 eV in r²SCAN+rVV10.", "r²SCAN+rVV10": -0.04, "HSE06-D3(BJ)": 0.04, "rev-vdW-DF2": -0.08, "RPBE": -0.14}, {"member": "amorphous Si₃N₄ with 4.3 F and 4.3 NH per nm²; site 1; (*N)SiF₃; bond to *N (a back bond)", "note": "Its own record lists a doubt.", "r²SCAN+rVV10": -0.58, "HSE06-D3(BJ)": -0.4, "rev-vdW-DF2": -0.61, "RPBE": -0.64}, {"member": "α-cristobalite SiO₂(101) with 4.9 F per nm²; site 1; (*O)SiF₃; bond to *O (a back bond)", "r²SCAN+rVV10": -0.04, "CCSD(T) on a cluster": 0.01, "HSE06-D3(BJ)": 0.06, "rev-vdW-DF2": -0.08, "RPBE": -0.12, "ωB97M-V on a cluster": 0.03}, {"member": "α-cristobalite SiO₂(101) with 4.9 single silanols per nm²; site 1; (*O)SiF₃; bond to *O (a back bond)", "r²SCAN+rVV10": -0.06, "HSE06-D3(BJ)": 0.07, "rev-vdW-DF2": -0.1, "RPBE": -0.2, "ωB97M-V on a cluster": 0.03}, {"member": "β-Si₃N₄(0001) with 6.0 F and 6.0 NH per nm²; site 1; (*N)SiF₃; bond to *N (a back bond)", "note": "Its own record lists a doubt. It's to the lowest product found. The path's own is -0.35 eV in r²SCAN+rVV10.", "r²SCAN+rVV10": -0.44, "HSE06-D3(BJ)": -0.23, "rev-vdW-DF2": -0.48, "RPBE": -0.5}], "agreement": {"margin": 0.03, "all methods but CCSD(T) on a cluster and RPBE and ωB97M-V on a cluster": {"on_each_member's_sign": {"agree": 2, "disagree": 4}, "on_each_pair's_order": {"agree": 9, "disagree": 1, "too_close_to_tell": 5}}, "all methods": {"on_each_member's_sign": {"agree": 2, "disagree": 4}, "on_each_pair's_order": {"agree": 9, "disagree": 1, "too_close_to_tell": 5}}, "HSE06-D3(BJ) against r²SCAN+rVV10": {"on_each_member's_sign": {"agree": 2, "disagree": 4}, "on_each_pair's_order": {"agree": 9, "disagree": 1, "too_close_to_tell": 5}, "mean_difference": 0.143, "mean_absolute_difference_as_percent_of_the_mean_size": 69.4, "mean_absolute_difference_in_changes_between_members_as_percent_of_their_mean_size": 23.5}, "rev-vdW-DF2 against r²SCAN+rVV10": {"on_each_member's_sign": {"agree": 6, "disagree": 0}, "on_each_pair's_order": {"agree": 11, "disagree": 0, "too_close_to_tell": 4}, "mean_difference": -0.0383, "mean_absolute_difference_as_percent_of_the_mean_size": 18.5, "mean_absolute_difference_in_changes_between_members_as_percent_of_their_mean_size": 1.3}, "RPBE against r²SCAN+rVV10": {"on_each_member's_sign": {"agree": 6, "disagree": 0}, "on_each_pair's_order": {"agree": 9, "disagree": 0, "too_close_to_tell": 6}, "mean_difference": -0.0833, "mean_absolute_difference_as_percent_of_the_mean_size": 40.3, "mean_absolute_difference_in_changes_between_members_as_percent_of_their_mean_size": 13.8}, "ωB97M-V on a cluster against r²SCAN+rVV10": {"on_each_member's_sign": {"agree": 0, "disagree": 1, "too_close_to_tell": 2}, "on_each_pair's_order": {"agree": 0, "disagree": 0, "too_close_to_tell": 3}, "mean_difference": 0.0933, "mean_absolute_difference_as_percent_of_the_mean_size": 155.6, "mean_absolute_difference_in_changes_between_members_as_percent_of_their_mean_size": null}, "CCSD(T) on a cluster against r²SCAN+rVV10": {"on_each_member's_sign": {"agree": 0, "disagree": 0, "too_close_to_tell": 2}, "on_each_pair's_order": {"agree": 0, "disagree": 0, "too_close_to_tell": 1}, "mean_difference": 0.075, "mean_absolute_difference_as_percent_of_the_mean_size": 125.0, "mean_absolute_difference_in_changes_between_members_as_percent_of_their_mean_size": 125.0}}}]}